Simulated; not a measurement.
{"title": "HBr turning OH into H₂O, on aminated monoclinic HfO₂(001), with 3.8 bridging NH₂ and 3.8 bridging OH per nm²", "sort": "an anion's removal by an acid", "process": "chemical etching, by neutral molecules or atoms in a vacuum, with no ions, light or solvent", "equation": "*Hf + *OH + HBr(g) → *Hf–Br + H₂O(g)", "notation": "A star marks an atom that is bound to the rest of the solid, a dot a dangling bond, and (g) one molecule or atom in the gas.", "surface": "aminated monoclinic HfO₂(001), with 3.8 bridging NH₂ and 3.8 bridging OH per nm².", "molecules": ["HBr, hydrogen bromide"], "series": [{"series": "A molecule parts over two of the surface's atoms (the proton's relay: none; the surface: aminated monoclinic HfO₂(001), with 3.8 bridging NH₂ and 3.8 bridging OH per nm²; the atoms to which its halves are drawn: Hf and OH)", "what_changes": "the etchant", "here": "HBr"}, {"series": "A molecule parts over two of the surface's atoms (the etchant: HBr; the proton's relay: none; the atoms to which its halves are drawn: a cation and OH)", "what_changes": "the surface and its site", "here": "aminated monoclinic HfO₂(001), with 3.8 bridging NH₂ and 3.8 bridging OH per nm²; Hf and OH"}], "method": {"slab": "The slab was cut from the bulk crystal, with 4 trilayers, of which the lowest is held. NH₃ was split on it, at places that were sought with the learned potential PET-MAD and ranked in r²SCAN+rVV10. Its back has the same ending, which is held too. For this record DFT relaxed all but the 40 held atoms of the slab's 128 (Hf₃₂N₈H₂₄O₆₄), in a periodic cell of 10.18 by 10.37 Å at 90° (1.06 nm²) that is 27.5 Å high.", "dft": "Plane-wave PAW DFT, with a cutoff of 540 eV (around which the plane waves fade out), the Γ point alone, Gaussian smearing of 0.01 eV and a dipole correction. Each gas is one molecule in a box, at the same cutoff. Structures were converged on r²SCAN+rVV10's own forces, to 0.03 eV/Å unless a doubt says otherwise, by our optimiser, in which a learned potential only chooses the next point. Each energy is then a single point with a search for lower electronic states, magnetic ones included. The values in HSE06-D3(BJ), rev-vdW-DF2, RPBE and ωB97M-V are such single points on r²SCAN+rVV10's structures, and not those methods' own minima or saddles. RPBE has no dispersion term, so can put a state that dispersion binds, as it does a large adsorbed molecule, far too high.", "search": "Paths were searched with the potential PET-MAD (PET-MAD-S 1.6, learned from r²SCAN without spin), with D3(BJ) added. From 4 choices of reacting atoms it relaxed 173 poses with the bonds half made, tried to climb from 3 of them to saddles, and drove the bonds from 42 other starts, and found 14 paths, repeats included. The choices were of these sorts: over two bonded atoms; over two atoms that aren't bonded. 4 of the lowest paths were then tried in DFT. The record gives one that runs downhill from the gas if there is one, and otherwise the lowest, preferring those without side reactions. Each saddle has a negative curvature in DFT, and was followed down on both sides. A lower path, or another reaction altogether, may exist. Any barrier between the gas and the path's start wasn't searched for in DFT. Beside those counts, a second search from 21 new starts, with another learned potential, offered DFT two further paths. The path that is given came from it. The lowest product was also sought by a second search, from new starts.", "zero_point_terms": "They are harmonic, from the vibrations of 14 atoms at and around the reacting bonds, with all the others held.", "warnings": "The optimiser's points go through the program's interface for dynamics, which can warn of a trajectory's energy whenever the search jumps to an unrelated structure. A real change of electronic state at a given structure shows against its single point, and is then listed as a doubt."}, "known_errors": ["This sort of step hasn't been checked against measurements. Where 17 saddles from the same search were set against experiments, mostly for small molecules on silicon and metals, r²SCAN+rVV10's energy from the gas was off by 0.38 eV on average (70% of their mean size), and too low in 16.", "In a random 44 steps with a whole barrier, a harder search from another seed moved that by a mean 0.04 eV (3%), and lowered no highest saddle by over 0.05 eV, but in two it found only a barrier 0.3 or 0.5 eV (5 or 48%) higher. Of eight with a partial or stray path, it lowered one by 1.05 eV (75% of those barriers' mean). Of 11 with no barrier, it gave a saddle in one. ", "Energies are electronic ones, extrapolated to no smearing, with no zero-point, thermal or entropy terms and no spin–orbit coupling. They hold for this slab and coverage, and the slab's size wasn't varied for this case."], "doubts": ["Some of these results are doubtful; see the notes after them."], "reacting_bonds": {"mechanism_searched": "The molecule's Br goes to Hf. Its H goes to OH, which leaves as H₂O.", "site_and_mechanism": "over two bonded atoms", "bonds_to_form": ["Hf101–Br129", "O107–H130"], "bonds_to_break": ["Br129–H130"], "bonds_free_to_break_or_stay": ["O107–Hf100", "O107–Hf101"]}, "outcome": "One saddle was found on the path. The step's largest rise is from the path's end to the products apart. No H₂O forms on this path, since its O passes an old proton on as it takes the new one, so the path only splits the acid.", "values": [{"quantity": "barrier, on a path that forms no H₂O", "definition": "The energy of the saddle less that of the path's start.", "eV": {"r²SCAN+rVV10": 0.06, "HSE06-D3(BJ)": 0.1, "rev-vdW-DF2": 0.11, "RPBE": 0.28, "ωB97M-V": 0.15}, "agreement": "The slab's 4 methods with dispersion span 0.09 eV.", "zero_point_term_to_add_eV": {"r²SCAN+rVV10": -0.04}}, {"quantity": "saddle's energy from the gas, on a path that forms no H₂O", "definition": "The energy of the saddle less that of the reactants apart. It's negative where the saddle lies below the gas's level.", "eV": {"r²SCAN+rVV10": -0.27, "HSE06-D3(BJ)": -0.28, "rev-vdW-DF2": -0.17, "RPBE": 0.35, "ωB97M-V": -0.08}, "agreement": "The slab's 4 methods with dispersion agree on the sign, and span 0.20 eV, or 74% of r²SCAN+rVV10's value. RPBE, without dispersion, has the opposite sign to r²SCAN+rVV10.", "zero_point_term_to_add_eV": {"r²SCAN+rVV10": 0.01}}, {"quantity": "reverse barrier, with further reactions", "definition": "The energy of the saddle less that of the path's end. It isn't that of the equation as written, since other bonds have changed too (in the path's end, H110–O116 formed, and O107–H110 parted).", "eV": {"r²SCAN+rVV10": 1.27, "HSE06-D3(BJ)": 1.37, "rev-vdW-DF2": 1.1, "RPBE": 1.01, "ωB97M-V": 1.48}, "agreement": "The slab's 4 methods with dispersion span 0.38 eV, or 30% of r²SCAN+rVV10's value.", "zero_point_term_to_add_eV": {"r²SCAN+rVV10": -0.13}}, {"quantity": "largest rise, with further reactions", "definition": "Each method's own largest rise from one state to a later one, between the reactants and the products, among the states that it calculated. In r²SCAN+rVV10 it's from the path's end to the products apart. It isn't that of the equation as written, since other bonds have changed too (in the path's end, H110–O116 formed, and O107–H110 parted).", "eV": {"r²SCAN+rVV10": 2.31, "HSE06-D3(BJ)": 2.14, "rev-vdW-DF2": 2.01, "RPBE": 1.14, "ωB97M-V": 2.35}, "agreement": "The slab's 4 methods with dispersion span 0.34 eV, or 15% of r²SCAN+rVV10's value.", "zero_point_term_to_add_eV": {"r²SCAN+rVV10": -0.09}}, {"quantity": "adsorption energy", "definition": "The energy of the path's start less that of the reactants apart. It's negative where the gas binds, before it reacts. Only places near the reacting sites were searched.", "eV": {"HSE06-D3(BJ)": -0.38, "rev-vdW-DF2": -0.28, "RPBE": 0.07, "ωB97M-V": -0.23}, "zero_point_term_to_add_eV": {"r²SCAN+rVV10": 0.05}}, {"quantity": "reaction energy", "definition": "The energy of the products apart less that of the reactants apart. It's negative where the step releases energy. The surface after was relaxed from this path's end, and may not be in its lowest form.", "eV": {"r²SCAN+rVV10": 0.77, "HSE06-D3(BJ)": 0.49, "rev-vdW-DF2": 0.74, "RPBE": 0.49, "ωB97M-V": 0.79}, "agreement": "The slab's 4 methods with dispersion agree on the sign, and span 0.30 eV, or 39% of r²SCAN+rVV10's value. RPBE, without dispersion, has the same sign as r²SCAN+rVV10.", "zero_point_term_to_add_eV": {"r²SCAN+rVV10": 0.05}}, {"quantity": "reaction energy before anything leaves, with further reactions", "definition": "The energy of the path's end less that of the reactants apart. It isn't that of the equation as written, since other bonds have changed too (in the path's end, H110–O116 formed, and O107–H110 parted).", "eV": {"r²SCAN+rVV10": -1.54, "HSE06-D3(BJ)": -1.65, "rev-vdW-DF2": -1.27, "RPBE": -0.66, "ωB97M-V": -1.56}, "agreement": "The slab's 4 methods with dispersion agree on the sign, and span 0.38 eV, or 25% of r²SCAN+rVV10's value. RPBE, without dispersion, has the same sign as r²SCAN+rVV10.", "zero_point_term_to_add_eV": {"r²SCAN+rVV10": 0.14}}, {"quantity": "desorption energy of what leaves, with further reactions", "definition": "The energy of the products apart less that of the path's end. It includes the surface's relaxation afterwards, and no barrier to it was searched for. It isn't that of the equation as written, since other bonds have changed too (in the path's end, H110–O116 formed, and O107–H110 parted).", "eV": {"r²SCAN+rVV10": 2.31, "HSE06-D3(BJ)": 2.14, "rev-vdW-DF2": 2.01, "RPBE": 1.14, "ωB97M-V": 2.35}, "agreement": "The slab's 4 methods with dispersion agree on the sign, and span 0.34 eV, or 15% of r²SCAN+rVV10's value. RPBE, without dispersion, has the same sign as r²SCAN+rVV10.", "zero_point_term_to_add_eV": {"r²SCAN+rVV10": -0.09}}], "notes": ["A separate search over sites and conformers found no product of this equation alone that lies more than 0.05 eV below this path's."], "states": {"about": "All of these are r²SCAN+rVV10's, unless a key names another method. An atom's number is its place in the cell, and a bonded neighbour is any atom within about 1.3 times the sum of the covalent radii, which at a saddle can be a mere contact. Energies count from the surface before the step, with any arriving gas far away. An imaginary wavenumber is from DFT's curvature along a direction that the optimiser's model gave, so its size is a lower limit. Stiff vibrations are the harmonic ones above 1300 cm⁻¹, of the atoms around the reacting bonds alone. A slab's gap and edges are those of the whole thin slab at its k-points, surface states and underside included, so they aren't the material's own. Where a molecule has no bound empty level, its LUMO is a state of its box. The dipole is the whole cell's, and is positive where its positive end is on top.", "in_order": [{"state": "the surface before the step", "is": "a minimum", "lengths_Å": {"O107–Hf100": 2.17, "O107–Hf101": 2.14}, "stiff_vibrations_per_cm": [1563, 3123, 3498, 3581], "bonded_neighbours_Å": {"Hf100": "O113 2.02, O96 2.05, O107 2.17, O91 2.20, O84 2.22, O85 2.27, N119 2.30", "Hf101": "O114 1.98, O89 2.05, O95 2.06, O107 2.14, O88 2.20, N117 2.20", "O107": "H110 0.99, Hf101 2.14, Hf100 2.17"}, "bader_charges_e": {"Hf100": 2.7, "Hf101": 2.66, "O107": -1.34}, "gap_eV": {"r²SCAN+rVV10": 4.27, "HSE06-D3(BJ)": 5.37}, "band_edges_from_the_vacuum_eV": {"r²SCAN+rVV10": {"highest_filled": -6.02, "lowest_empty": -1.75}, "HSE06-D3(BJ)": {"highest_filled": -6.7, "lowest_empty": -1.33}}, "dipole_e_Å": -0.01}, {"state": "the arriving gas", "is": "a molecule of HBr", "lengths_Å": {"Br129–H130": 1.42}, "stiff_vibrations_per_cm": [2637], "bonded_neighbours_Å": {"Br129": "H130 1.42", "H130": "Br129 1.42"}, "bader_charges_e": {"Br129": -0.13, "H130": 0.13}, "homo_lumo_gap_eV": {"r²SCAN+rVV10": 6.8, "HSE06-D3(BJ)": 7.31}}, {"state": "the path's start", "is": "a minimum", "lengths_Å": {"Hf101–Br129": 4.25, "O107–H130": 1.73, "Br129–H130": 1.47, "O107–Hf100": 2.23, "O107–Hf101": 2.17}, "stiff_vibrations_per_cm": [1563, 2013, 2839, 3499, 3572], "bonded_neighbours_Å": {"Hf100": "O113 2.01, O96 2.05, O91 2.21, O84 2.22, O107 2.23, O85 2.25, N119 2.29", "Hf101": "O114 1.97, O89 2.05, O95 2.06, O107 2.17, O88 2.20, N117 2.20", "O107": "H110 1.01, Hf101 2.17, Hf100 2.23", "Br129": "H130 1.47", "H130": "Br129 1.47"}, "bader_charges_e": {"Hf100": 2.69, "Hf101": 2.65, "O107": -1.33, "Br129": -0.31, "H130": 0.25, "sum over the atoms from the gas": -0.06}, "gap_eV": {"r²SCAN+rVV10": 4.26, "HSE06-D3(BJ)": 5.36}, "dipole_e_Å": -0.36}, {"state": "the saddle", "is": "a saddle", "energy_eV": -0.27, "lengths_Å": {"Hf101–Br129": 3.31, "O107–H130": 1.41, "Br129–H130": 1.58, "O107–Hf100": 2.25, "O107–Hf101": 2.22}, "angles_deg": {"H130–Br129–Hf101": 49, "O107–Hf101–Br129": 60, "Br129–H130–O107": 158, "Hf100–O107–H130": 130, "Hf101–O107–H130": 87}, "imaginary_wavenumber_per_cm": 256, "stiff_vibrations_per_cm": [1389, 1565, 2622, 3494, 3567], "bonded_neighbours_Å": {"Hf100": "O113 2.01, O96 2.05, O91 2.21, O84 2.22, O85 2.24, O107 2.25, N119 2.29", "Hf101": "O114 1.96, O95 2.06, O89 2.07, O88 2.20, O107 2.22, N117 2.21, Br129 3.31", "O107": "H110 1.02, Hf101 2.22, Hf100 2.25", "Br129": "H130 1.58, Hf101 3.31", "H130": "Br129 1.58"}, "bader_charges_e": {"Hf100": 2.69, "Hf101": 2.65, "O107": -1.31, "Br129": -0.46, "H130": 0.37}, "gap_eV": {"r²SCAN+rVV10": 4.18, "HSE06-D3(BJ)": 5.21}, "dipole_e_Å": -0.36}, {"state": "the path's end", "is": "a minimum", "energy_eV": -1.54, "lengths_Å": {"Hf101–Br129": 2.94, "O107–H130": 0.97, "Br129–H130": 2.32, "O107–Hf100": 2.09, "O107–Hf101": 2.18}, "stiff_vibrations_per_cm": [1568, 3325, 3497, 3575, 3606], "bonded_neighbours_Å": {"Hf100": "O113 2.01, O96 2.05, O107 2.09, O84 2.20, O91 2.22, O85 2.25, N119 2.35", "Hf101": "O114 1.99, O95 2.09, O89 2.11, O107 2.18, O88 2.26, N117 2.22, Br129 2.94", "O107": "H130 0.97, Hf100 2.09, Hf101 2.18", "Br129": "Hf101 2.94", "H130": "O107 0.97"}, "bader_charges_e": {"Hf100": 2.7, "Hf101": 2.66, "O107": -1.3, "Br129": -0.71, "H130": 0.58}, "gap_eV": {"r²SCAN+rVV10": 4.02, "HSE06-D3(BJ)": 5.02}, "dipole_e_Å": -0.36, "other_bonds_since_the_reactants": "H110–O116 formed, and O107–H110 parted"}, {"state": "the surface after the step", "is": "a minimum", "lengths_Å": {"Hf101–Br129": 2.67}, "stiff_vibrations_per_cm": [1562, 3483, 3549], "bonded_neighbours_Å": {"Hf100": "O113 1.98, O96 2.01, O85 2.12, O84 2.17, O91 2.19, N119 2.16", "Hf101": "O114 1.91, O95 2.08, O89 2.15, O88 2.25, N117 2.20, Br129 2.67", "Br129": "Hf101 2.67"}, "bader_charges_e": {"Hf100": 2.65, "Hf101": 2.56, "Br129": -0.69}, "gap_eV": {"r²SCAN+rVV10": 3.8, "HSE06-D3(BJ)": 4.74}, "band_edges_from_the_vacuum_eV": {"r²SCAN+rVV10": {"highest_filled": -6.28, "lowest_empty": -2.48}, "HSE06-D3(BJ)": {"highest_filled": -6.82, "lowest_empty": -2.08}}, "dipole_e_Å": -0.45}, {"state": "the leaving gas", "is": "a molecule of H₂O", "lengths_Å": {"O107–H130": 0.96}, "stiff_vibrations_per_cm": [1642, 3810, 3913], "bonded_neighbours_Å": {"O107": "H130 0.96, H110 0.96", "H130": "O107 0.96"}, "bader_charges_e": {"O107": -1.14, "H130": 0.57}, "homo_lumo_gap_eV": {"r²SCAN+rVV10": 7.22, "HSE06-D3(BJ)": 7.97}}]}, "structures": {"about": "Positions in Å of the reacting groups and the atoms that hold them, with the vacuum along +z. The minima and saddles are r²SCAN+rVV10's. The slab is periodic in its plane, so two bonded atoms may be printed a cell apart.", "the path's start": "O84 0.87 8.69 14.08; O85 2.70 6.47 14.62; O88 -2.39 11.65 14.61; O89 -1.91 9.13 14.90; O91 3.19 9.12 14.90; O95 -0.12 12.16 15.74; O96 -0.13 7.01 15.77; Hf100 1.69 7.93 16.00; Hf101 -1.35 10.58 16.24; O107 0.52 9.65 16.81; H110 1.18 10.39 16.97; O113 2.31 6.39 17.14; O114 -2.78 11.59 17.14; O116 2.29 11.56 17.12; N117 -2.13 8.99 17.55; N119 3.02 8.99 17.54; Br129 0.34 9.54 19.99; H130 0.35 9.50 18.52", "the saddle": "O84 0.87 8.69 14.10; O85 2.70 6.47 14.62; O88 -2.39 11.65 14.62; O89 -1.90 9.14 14.92; O91 3.19 9.11 14.90; O95 -0.13 12.16 15.74; O96 -0.12 7.00 15.79; Hf100 1.70 7.91 16.01; Hf101 -1.39 10.62 16.28; O107 0.54 9.65 16.82; H110 1.22 10.41 16.86; O113 2.32 6.38 17.15; O114 -2.87 11.58 17.13; O116 2.29 11.54 17.08; N117 -2.14 8.96 17.54; N119 3.00 8.99 17.55; Br129 -0.18 10.95 19.35; H130 0.26 10.02 18.16", "the path's end": "O84 0.89 8.67 14.05; O85 2.73 6.46 14.59; O88 -2.37 11.66 14.64; O89 -1.88 9.15 14.96; O91 3.21 9.11 14.89; O95 -0.10 12.17 15.71; O96 -0.09 6.91 15.68; Hf100 1.68 7.90 15.96; Hf101 -1.34 10.63 16.37; O107 0.44 9.42 16.68; H110 1.81 11.51 18.00; O113 2.33 6.40 17.13; O114 -2.94 11.55 17.11; O116 2.37 11.63 17.20; N117 -2.22 9.00 17.60; N119 2.98 9.02 17.57; Br129 -0.18 11.41 18.95; H130 0.67 9.74 17.57"}, "notes_on_the_results": {"doubts": ["By the path's end, H110–O116 formed, and O107–H110 parted too. The equation doesn't show that, and the energies include it.", "Another proposed path, which might be lower, came to nothing in DFT. It reacted in another way first."]}, "run_times": ["search for the step's paths with the learned potential PET-MAD and D3(BJ) (130 atoms): 6,424 s on 16 vCPUs (AMD EPYC).", "starts for a second search with the learned potential PET-MAD and D3(BJ) (130 atoms): 428 s on 8 vCPUs (AMD EPYC).", "searches for saddles and their ends with a learned potential, and not DFT (130 atoms): 49 s on one shared H100.", "single points on a second search's paths with the learned potential PET-MAD and D3(BJ) (130 atoms): 190 s on 4 vCPUs (AMD EPYC).", "r²SCAN+rVV10 relaxation, with the learned potential PET-MAD choosing the steps, 6 runs (127 to 130 atoms): 47 to 95 s each on 16 vCPUs (AMD EPYC, Intel Xeon, Intel Xeon 6975P-C).", "r²SCAN+rVV10 single point, with a search for lower electronic states, 9 runs (127 to 130 atoms): 107 to 333 s each on 16 vCPUs (AMD EPYC, Intel Xeon, Intel Xeon 6975P-C).", "r²SCAN+rVV10 relaxation of a molecule in the DFT code, with the learned potential PET-MAD choosing the steps, 2 runs (2 to 3 atoms): 13 to 25 s each on 8 vCPUs (AMD EPYC).", "r²SCAN+rVV10 single point of a molecule in the DFT code, with a search for lower electronic states, 2 runs (2 to 3 atoms): 16 to 23 s each on 8 vCPUs (AMD EPYC).", "r²SCAN+rVV10 search for saddles and their ends in the DFT code, with the learned potential PET-MAD choosing the steps (130 atoms): 1,374 s on 16 vCPUs (AMD EPYC).", "search for the lowest product with the learned potential PET-MAD and D3(BJ) (130 atoms): 336 s on 16 vCPUs (AMD EPYC).", "first guesses at the step's saddles with the learned potential PET-MAD and D3(BJ) (130 atoms): 322 s on 16 vCPUs (Intel Xeon).", "relaxations with a learned potential, and not DFT (127 atoms): 23 s on one shared H100.", "checks of the proposed structures with the learned potential PET-MAD and D3(BJ) (130 atoms): 31 s on 8 vCPUs (AMD EPYC).", "relaxations with the learned potential PET-MAD and D3(BJ) (127 atoms): 79 s on 8 vCPUs (AMD EPYC).", "rev-vdW-DF2 single point of a molecule in the DFT code, with a search for lower electronic states, 2 runs (2 to 3 atoms): 11 to 21 s each on 8 vCPUs (AMD EPYC).", "RPBE single point of a molecule in the DFT code, with a search for lower electronic states, 2 runs (2 to 3 atoms): 6 to 12 s each on 8 vCPUs (AMD EPYC).", "HSE06-D3(BJ) single point of a molecule in the DFT code, with a search for lower electronic states, 2 runs (2 to 3 atoms): 13 to 19 s each on 8 vCPUs (AMD EPYC).", "ωB97M-V single point of a molecule in the DFT code, with a search for lower electronic states, 2 runs (2 to 3 atoms): 33 to 56 s each on 8 vCPUs (AMD EPYC).", "rev-vdW-DF2 single point, with a search for lower electronic states (128 atoms): 61 s on 16 vCPUs (AMD EPYC).", "RPBE single point, with a search for lower electronic states (128 atoms): 48 s on 16 vCPUs (AMD EPYC).", "HSE06-D3(BJ) single point, with a search for lower electronic states (128 atoms): 27 s on one H100.", "ωB97M-V single point, with a search for lower electronic states (128 atoms): 44 s on one H100.", "rev-vdW-DF2 single points on 4 structures in the DFT code, with a search for lower electronic states (130 atoms): 251 s on 16 vCPUs (AMD EPYC).", "RPBE single points on 4 structures in the DFT code, with a search for lower electronic states (130 atoms): 199 s on 16 vCPUs (AMD EPYC).", "HSE06-D3(BJ) single points on 4 structures in the DFT code, with a search for lower electronic states (130 atoms): 73 s on one H100.", "ωB97M-V single points on 4 structures in the DFT code, with a search for lower electronic states (130 atoms): 184 s on one H100.", "r²SCAN+rVV10 force constants by finite differences in the DFT code, 5 runs (127 to 130 atoms): 1,129 to 1,389 s each on 16 vCPUs (AMD EPYC 9755, Intel Xeon 6975P-C).", "r²SCAN+rVV10 force constants by finite differences in the DFT code, 2 runs (2 to 3 atoms): 20 to 60 s each on 8 vCPUs (AMD EPYC)."]}